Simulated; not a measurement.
{"formula": "GaAlAs2", "space_group": "P-4m2", "property": "a dopant's or impurity's charge states, levels and formation energy", "of": {"defect": "Ge on Al's site"}, "series": ["Guests on Al's site in GaAlAs2 (P-4m2)", "Ge on Al's site in different crystals"], "results": {"r²SCAN": {"method": {"name": "r²SCAN supercell at one k-point, searched from several starting structures in PBEsol, corrected for its size, and set against HSE06's band edges, with the energies of the states that are stable or nearly so from a larger supercell of 96 atoms at four k-points", "program": "VASP 6.6.1 for the supercells and the alignment of the band edges, and our DFT code for the host's permittivities, gap in HSE06 and competing phases, with our own scripts for the search, the relaxations and the size correction", "known_error": "As it's run here, 16 levels of single donors were 0.12 eV from measured ones on average, or 39% of their mean depth. It gave no value for 4 more, which may be the harder ones. The tests of the method as it's run here weren't blind: the calculation, and our rules for which values count, were refined after results on those cases had been seen, though nothing was fitted to them. With earlier builds and no larger supercell, a blind test missed our pass mark on 20 donors, whose depths were 0.15 eV from measured ones on average (75% of the mean depth). Formation energies were checked only for 8 interstitial 3d metals in Si, and were 0.43 eV (16%) from measured ones on average, and mostly too low.", "formation_energies": "They are VASP's, all raised by 0.01 eV, which is our DFT code's difference from it on single points at a charge of +1, each with its own elements. That is because VASP's PAW files here are lighter."}, "values": {"host_band_gap_in_HSE06_eV": 1.85, "stable_charges": [1, 0], "further_charges_may_be_stable": true, "transition_levels": [{"charges": "+1/0", "above_valence_band_eV": null, "below_conduction_band_eV": null}], "formation_energy_with_fermi_level_at_valence_band_top_eV": {"+1": -0.57, "0": null, "-1": 3.06}, "formation_energy_with_fermi_level_in_mid_gap_eV": 0.35, "growth_for_these_energies": {"favours_the_defect": "most", "chemical_potentials_from_elements_at_0_K_eV": {"Ge": 0.0, "Al": -1.13}, "in_equilibrium_with": ["solid GeAs from the Materials Project", "solid AlAs from the Materials Project"]}, "unpaired_electrons": {"+1": 0, "0": 1}}, "bader_charges": {"method": "Bader's partition of r²SCAN's density in our DFT code, on VASP's structures and spins, in units of e. They are usually much smaller than formal charges.", "by_the_cell's_charge": {"+1": {"guest": 0.55, "atom_that_it_replaces": 2.11, "nearest_neighbours": [{"element": "As", "count": 4, "mean_charge": -0.96, "in_the_perfect_crystal": -1.45}]}}}, "second_code": {"method": "Our DFT code repeated the stable states in r²SCAN as single points on VASP's structures and spins, with its own PAW files and its own energies of the elements. It then searched each for a lower electronic state, with the spin free and the atoms held. The structures, the band edges, any change in a larger supercell and any hydrogen-like estimate are taken from the first calculation, so those aren't checked. For a localised carrier only the closed shell at its structure was repeated, since its energy is taken from that.", "formation_energy_from_the_elements_in_mid_gap": {"VASP_eV": 1.48, "dft_eV": 1.49, "difference_as_percent": 0.5}, "search_by_charge": {"+1": "It found no state more than 0.05 eV lower."}}}, "HSE06": {"method": {"name": "HSE06 supercell at one k-point, with the atoms relaxed from where r²SCAN left them after a search in PBEsol, and corrected for its size, with r²SCAN's changes of energy in a larger supercell of 96 atoms at four k-points", "program": "Our DFT code, after the semilocal runs in VASP 6.6.1, with our own scripts for the search, the relaxations and the size correction", "known_error": "As it's run here, 19 levels of single donors were 0.10 eV from measured ones on average, or 32% of their mean depth. It gave no value for 1 more, which may be the harder ones. The tests of the method as it's run here weren't blind: the calculation, and our rules for which values count, were refined after results on those cases had been seen, though nothing was fitted to them. With an earlier build of VASP, no larger supercell and the atoms held, a blind test missed our pass mark on 20 donors, whose depths were 0.13 eV from measured ones on average (59% of the mean depth)."}, "values": {"host_band_gap_eV": 1.85, "stable_charges": [1, 0], "further_charges_may_be_stable": true, "transition_levels": [{"charges": "+1/0", "above_valence_band_eV": 1.76, "below_conduction_band_eV": 0.09}]}}, "DD-RSH-CAM": {"method": {"name": "DD-RSH-CAM supercell at one k-point, with the atoms relaxed from where r²SCAN left them after a search in PBEsol, and corrected for its size, with r²SCAN's changes of energy in a larger supercell of 96 atoms at four k-points", "program": "Our DFT code, after the semilocal runs in VASP 6.6.1, with our own scripts for the search, the relaxations and the size correction", "known_error": "As it's run here, 20 levels of single donors were 0.15 eV from measured ones on average, or 50% of their mean depth, and mostly too deep. The tests of the method as it's run here weren't blind: the calculation, and our rules for which values count, were refined after results on those cases had been seen, though nothing was fitted to them. With an earlier build of VASP, no larger supercell and the atoms held, a blind test missed our pass mark on 17 donors, whose depths were 0.19 eV from measured ones on average (79% of the mean depth)."}, "values": {"host_band_gap_eV": 2.01, "stable_charges": [1, 0, -1], "further_charges_may_be_stable": true, "transition_levels": [{"charges": "+1/0", "above_valence_band_eV": 1.82, "below_conduction_band_eV": 0.19}, {"charges": "0/-1", "above_valence_band_eV": 1.98, "below_conduction_band_eV": 0.03}], "capture_of_a_carrier": {"charge_before": 0, "captures": "hole", "zero_phonon_line_eV": 1.82, "relaxation_energy_eV": 0.2, "mean_phonon_energy_meV": 28, "huang_rhys_factor": 7.2, "classical_barrier_to_nonradiative_capture_eV": 3.26, "emission_peak_if_radiative_eV": 1.62, "emission_width_at_300_K_eV": 0.25}}}}, "agreement": "The functionals r²SCAN, HSE06 and DD-RSH-CAM agree that this defect can turn positive (a donor level), but not on whether it can also turn negative (an acceptor level): in r²SCAN and HSE06 it is stable at a charge of +1 and 0; in DD-RSH-CAM at +1, 0 and −1. A level counts here however deep it is, and needn't dope the crystal. Further charges may be stable in each. The one level that can be compared is (+1/0): HSE06 and DD-RSH-CAM put it 95% and 91% of the way up their gaps, and differ by 4% of the gap. Levels that aren't settled in r²SCAN are left out of this comparison, and may differ more. These results aren't independent: the hybrids start from r²SCAN's structures and spins, or from each other's, and try no other charge, and r²SCAN takes HSE06's band edges.", "formation_energy_from_the_elements_in_mid_gap": {"about": "The guest comes from its element at 0 K, and any atom that it replaces returns to its own, so no compound limits their chemical potentials. The Fermi level is in the middle of HSE06's gap, and each method has its own lowest charge there. The elements have r²SCAN's structures and magnetic orders in each method, but for weak moments and moves worth under 0.05 eV, and any change that r²SCAN found in a larger supercell is added in each. Unless it's noted otherwise, the r²SCAN and rev-vdW-DF2 values are VASP's, shifted by our DFT code's difference from it on single points in r²SCAN. The HSE06 value comes from the same code and supercells as its levels, with no dispersion forces. The rev-vdW-DF2 value comes from single points in VASP on r²SCAN's structures and spins, at each charge within 0.5 eV of the lowest in r²SCAN. HSE06's and rev-vdW-DF2's formation energies haven't been checked against measurements.", "r²SCAN": {"program": "VASP, shifted towards our DFT code", "charge": 1, "energy_eV": 1.49}, "HSE06": {"program": "our DFT code", "charge": 1, "energy_eV": 1.42, "by_charge_with_fermi_level_at_valence_band_top_eV": {"+1": 0.5, "0": 2.26}}, "rev-vdW-DF2": {"program": "VASP, shifted towards our DFT code", "charge": 1, "energy_eV": 1.32}, "agreement": {"on_the_sign": "they agree", "spread_eV": 0.17, "spread_as_percent_of_the_mean_size": 12}}, "explaining_quantities": {"about": "These are for the first supercell, and the charges that came out stable, except those whose energy is only an estimate. Each functional relaxes from the last one's structure, and stops once it's predicted to gain under 8 meV more (16 in r²SCAN, after its first step), so distances may be a few hundredths of an Å off its own minimum, or still the last one's. One k-point can split bonds that should be equal, by as much as 6% for a soft centre in a narrow gap, and so a splitting of that size doesn't show a real distortion. A guest's move off its site may be false too. Orbitals are Kohn–Sham ones at the supercell's one k-point, which misses the band edges, and count from that functional's own valence-band top with no correction for the cell's charge, so they aren't transition levels. The nearest atoms needn't all be bonded.", "host_band_edges_on_r²SCAN's_structure_with_the_mean_potentials_aligned": {"r²SCAN": {"valence_band_top_eV": 0.0, "conduction_band_bottom_eV": 1.45}, "HSE06": {"valence_band_top_eV": -0.2, "conduction_band_bottom_eV": 1.65}}, "host_static_permittivity_in_r²SCAN_principal_values": [11.8, 11.8, 11.8], "r²SCAN": {"moments_and_shares": "within VASP's atomic spheres", "nearest_atoms_of_the_replaced_atom_Å": {"As": [2.45, 2.45, 2.46, 2.45]}, "by_charge": {"+1": {"no_atom_moved_in_this_functional": true, "nearest_atoms_Å": {"As": [2.46, 2.46, 2.46, 2.47]}, "guest_off_its_site_Å": 0.01, "largest_move_of_a_host_atom_Å": 0.05, "the_cell's_moment_μB": 0, "highest_filled_orbital": {"eV": -0.19, "percent_on_the_guest": 1}, "lowest_empty_orbital": {"eV": 1.72, "percent_on_the_guest": 28}}, "0": {"is_settled": false, "nearest_atoms_Å": {"As": [2.53, 2.54, 2.54, 2.55]}, "guest_off_its_site_Å": 0.03, "largest_move_of_a_host_atom_Å": 0.11, "percent_of_the_trapped_carrier_on_the_guest": 27}}}, "HSE06": {"moments_and_shares": "Hirshfeld's and Voronoi's, in our DFT code", "nearest_atoms_of_the_replaced_atom_Å": {"As": [2.45, 2.45, 2.46, 2.45]}, "by_charge": {"+1": {"nearest_atoms_Å": {"As": [2.45, 2.45, 2.45, 2.45]}, "guest_off_its_site_Å": 0.01, "largest_move_of_a_host_atom_Å": 0.04, "the_cell's_moment_μB": 0, "highest_filled_orbital": {"eV": -0.23, "percent_on_the_guest": 1}, "lowest_empty_orbital": {"eV": 2.16, "percent_on_the_guest": 14}}, "0": {"no_atom_moved_in_this_functional": true, "nearest_atoms_Å": {"As": [2.52, 2.52, 2.53, 2.53]}, "guest_off_its_site_Å": 0.03, "largest_move_of_a_host_atom_Å": 0.09, "the_cell's_moment_μB": 1, "moment_on_the_guest_μB": 0.14, "highest_filled_orbital": {"eV": 1.61, "percent_on_the_guest": 15}, "lowest_empty_orbital": {"eV": 2.2, "percent_on_the_guest": 14}}}}, "DD-RSH-CAM": {"moments_and_shares": "Hirshfeld's and Voronoi's, in our DFT code", "nearest_atoms_of_the_replaced_atom_Å": {"As": [2.45, 2.45, 2.45, 2.45]}, "by_charge": {"+1": {"no_atom_moved_in_this_functional": true, "nearest_atoms_Å": {"As": [2.45, 2.46, 2.46, 2.46]}, "guest_off_its_site_Å": 0.01, "largest_move_of_a_host_atom_Å": 0.05, "the_cell's_moment_μB": 0, "highest_filled_orbital": {"eV": -0.23, "percent_on_the_guest": 1}, "lowest_empty_orbital": {"eV": 2.25, "percent_on_the_guest": 13}}, "0": {"no_atom_moved_in_this_functional": true, "nearest_atoms_Å": {"As": [2.52, 2.52, 2.52, 2.52]}, "guest_off_its_site_Å": 0.03, "largest_move_of_a_host_atom_Å": 0.09, "the_cell's_moment_μB": 1, "moment_on_the_guest_μB": 0.15, "highest_filled_orbital": {"eV": 1.63, "percent_on_the_guest": 15}, "lowest_empty_orbital": {"eV": 2.3, "percent_on_the_guest": 13}}, "-1": {"nearest_atoms_Å": {"As": [2.48, 2.48, 2.49], "Al": [2.92], "Ga": [3.05, 3.06]}, "guest_off_its_site_Å": 1.43, "largest_move_of_a_host_atom_Å": 0.28, "the_cell's_moment_μB": 0, "highest_filled_orbital": {"eV": 0.43, "percent_on_the_guest": 25}, "lowest_empty_orbital": {"eV": 2.54, "percent_on_the_guest": 6}}}}}, "structure": {"host": {"relaxed_in": "r²SCAN", "relaxed_by": "our DFT code", "cell": {"a": 4.014, "c": 5.669}, "sites": [["Ga", "1a", 0, 0, 0], ["Al", "1c", 0.5, 0.5, 0.5], ["As", "2g", 0, 0.5, 0.2507]], "starting_structure": "an ordered model of a disordered alloy, made by putting other elements into a structure from the Materials Project or the Crystallography Open Database and relaxing it with the learned potential PET-OMat"}, "defect_in_r²SCAN": {"supercell_vectors_Å": [[-4.014, -8.028, -5.669], [4.014, -8.028, 5.669], [-8.028, 4.014, 5.669]], "the_16_nearest_atoms_from_the_guest_by_charge_Å": {"+1": [["As", -2.01, 0.0, -1.41], ["As", 0.0, 2.01, 1.42], ["As", 0.0, -2.01, 1.43], ["As", 2.02, 0.0, -1.42], ["Ga", 1.99, -2.04, -2.83], ["Ga", -1.98, 2.04, -2.84], ["Ga", -1.98, -2.03, -2.84], ["Ga", 2.04, 1.97, 2.85], ["Al", -4.02, 0.01, 0.04], ["Ga", 1.99, 2.04, -2.84], ["Ga", -2.03, 1.99, 2.85], ["Ga", 2.04, -1.98, 2.85], ["Ga", -2.03, -1.99, 2.85], ["Al", 0.0, -4.03, -0.02], ["Al", 4.03, -0.01, 0.03], ["Al", 0.01, 4.03, -0.02]], "0, not settled": [["As", -2.04, -0.01, -1.48], ["As", -0.02, -2.09, 1.43], ["As", 2.05, -0.01, -1.5], ["As", -0.02, 2.1, 1.44], ["Al", 4.0, 0.01, -0.01], ["Ga", 2.0, -2.02, 2.83], ["Ga", 2.0, 2.03, 2.84], ["Al", -4.02, 0.0, -0.03], ["Ga", -2.04, -2.02, 2.82], ["Ga", -2.04, 2.03, 2.82], ["Al", -0.01, -4.03, -0.02], ["Al", -0.02, 4.04, -0.03], ["Ga", 1.99, 2.02, -2.88], ["Ga", -2.02, 2.01, -2.87], ["Ga", 2.0, -2.03, -2.88], ["Ga", -2.02, -2.03, -2.87]]}}}, "notes": {"on all the methods": ["Charges from +1 to −1 were calculated, in a supercell of 48 atoms whose images lie 10.6 Å apart. There, at one mean-value k-point, away from Γ, VASP relaxed 34 defect structures with PBEsol, and then, with r²SCAN, the best at each charge that the defect held. A relaxation stops, often at its first step in the second functional, once it is predicted to gain under 4 meV more in the first or 8 meV in the second (16 after its first step), and that gain is counted. One that runs out of steps may have up to 50 meV left. The size correction (after Kumagai and Oba) uses a static permittivity of 11.8. Of the structures in PBEsol, 20 began from random distortions, at charges of +1, 0 and −1. Where PBEsol left other forms near the best there, the lowest few were relaxed in r²SCAN too. Last, two in PBEsol began from the best structure of a nearby charge. That stage found no clearly lower state that is counted.", "Only the nearest neighbours are listed, so longer bonds may be left out.", "Every value leaves out spin–orbit coupling, which in r²SCAN narrows the host's gap by 0.10 eV (7%).", "The host was relaxed with its symmetry kept. On a coarser k-mesh that both codes took, VASP's gap with the supercell's PAW files differs from our DFT code's in HSE06 by −0.003 eV (−0.2%), and in DD-RSH-CAM by −0.003 eV (−0.2%).", "DD-RSH-CAM's share of exact exchange comes from the electronic permittivity in r²SCAN, and wasn't made self-consistent. Fitted to the screening in the random-phase approximation on r²SCAN's bands, its inverse range is 1.20 Å⁻¹.", "The search can still miss a lower structure. In 91 settled defects of a random sample, twelve further random starting structures at each charge that they held lowered the least energy at some Fermi level by over 0.1 eV in 11, in r²SCAN's first supercell. The median of those falls was 0.4 eV (17% of the gap), and the largest 1.9 eV. Counting unstable charges too, 27 of 424 states fell by over 0.1 eV. This record's values include no such further random structures.", "To scale any error here, 0.1 eV is 5.4% of this crystal's gap in HSE06. The tests and other runs of ours that the methods' notes cite mostly used earlier builds of the programs."], "on r²SCAN": ["Aligned by the mean electrostatic potential, HSE06's valence-band top lies 0.20 eV below r²SCAN's, and its conduction-band bottom 0.19 eV above r²SCAN's, whose gap is 1.45 eV with the supercell's settings. Unless it is said below, a deep level stays put while those edges move, so its depth changes by that edge's shift.", "With r²SCAN, VASP also relaxed the states that are stable or nearly so in a larger supercell, of 96 atoms whose images lie 13.9 Å apart, and corrected them likewise. That changed their energies by −0.01 eV at +1, 0.00 eV at 0, −0.01 eV at 0 with the electron trapped, −0.01 eV at 0 with the electron trapped in another way and +0.01 eV at −1. In that cell they and the perfect crystal were last relaxed with four k-points in place of one, which by itself changed their energies by up to 0.05 eV, except that a state with a trapped or a widely spread carrier kept one, and takes that change from a state without it. The results include those changes, while the structures and the relaxation that follows a capture are the first cell's. Any other charge takes the change of the nearest one that was repeated without a trapped carrier. Counting from the valence-band top, the first cell alone gave (+1/0) at 1.64 eV. Not all of that is settled.", "It isn't known whether the defect can turn negative.", "At a charge of +1, it has 4 As at 2.46 Å, where Al had 4 As at 2.45 Å. At a charge of 0 the defect has the localised electron. 27% of its orbital is on one Ge, with 46% in all on four As nearby. The Ge's 4 bonds to As, of 2.46 Å, lengthen by 0.08 Å.", "At a charge of −1 it or the atoms near it can rearrange, but the best such structure that was found misses being stable by 0.15 eV where it comes nearest: it has 3 As at 2.49 Å and 1 Al at 2.92 Å, where Al had 4 As at 2.45 Å (of which 1 As is now 3.68 Å away), and lies 1.4 Å off the site.", "These energies put the crystal 4 meV per atom above its competing phases of other formulas, which is within the functional's error, so it is taken as level with them, which narrows the chemical potentials' range or fixes them.", "The following capture's numbers are only for information, and aren't settled, since the energy of one of its two charges isn't. At a charge of 0 the defect can capture a hole from the valence-band top, which frees 1.64 eV. The atoms then move, by 2.1 amu^½ Å in mass-weighted distance, and give 0.24 eV to phonons, so the emission peaks at 1.41 eV. Of that relaxation, 0.04 eV is the correction for the cell's size, mostly for the ions' polarisation beyond it. The motion and its forces are only those within the cell. By the forces that set off that motion, the phonons' mean energy is 27 meV, and so the Huang–Rhys factor is 8.8. That makes the band 0.19 eV wide at half its height in the cold, and 0.27 eV at 300 K. The two states' parabolas cross 2.1 eV up, which is the classical barrier to capture without light. Any error in HSE06's gap passes into these energies.", "At a charge of 0 the electron is loosely trapped. In our tests such ones came out up to 1.1 eV deeper than in HSE06, so that charge's energy and levels aren't settled.", "These numbers aren't settled, and are only for information. With the Fermi level at the valence-band top, the formation energy came out at 1.07 eV at a charge of 0. A localised carrier's energy is from an orbital of the distorted cell without it, and moves with its band edge from r²SCAN to HSE06. Counted from the valence-band top, the runs put the level (+1/0) at 1.64 eV.", "With the Fermi level less than 0.57 eV above the valence-band top its energy is below zero, so it would form until it had pushed the Fermi level back.", "The chemical potentials rest on energies at 0 K in r²SCAN, by our DFT code, of the elements, the host and any competing phases, each relaxed within its symmetry and searched for lower magnetic states in small cells. Those phases were picked from lists of known and predicted crystals by earlier calculations and learned potentials' estimates, so one may have been missed. Unmeasured cells that seem to be only the host with a little of the guest weren't counted.", "The formation energy depends only on the difference between the two chemical potentials, and other pairs may give the same."], "on HSE06": ["Our DFT code then relaxed the perfect cell and four of the defect's structures in HSE06, on the same lattice. The perfect cell's atoms hardly moved. The valence-band top and the gap of 1.85 eV are HSE06's by our DFT code for the crystal's own cell, whose atoms were relaxed likewise, but on a k-mesh and with its symmetry kept. That hardly changed the gap.", "At each structure's end our DFT code searched for a lower electronic state, with the net spin free. The atoms were held in that search, so it can miss a state that is lower only once they have moved. For the states that count it found none more than 0.03 eV lower.", "With r²SCAN, VASP also relaxed the states that are stable or nearly so in a larger supercell, of 96 atoms whose images lie 13.9 Å apart, and corrected them likewise. That changed their energies by −0.01 eV at +1, −0.01 eV at 0 and +0.01 eV at −1. In that cell they and the perfect crystal were last relaxed with four k-points in place of one, which by itself changed their energies by up to 0.05 eV, except that a state with a trapped or a widely spread carrier kept one, and takes that change from a state without it. HSE06 wasn't run in that cell, and its energies at those charges are given the same changes. Any other charge takes the change of the nearest one that was repeated without a trapped carrier. Where its own electron is spread and not trapped, that state takes the change of the one without it.", "As the Fermi level rises through the gap, the defect's charge goes from +1 to 0. (+1/0) lies 1.76 eV above the valence-band top and 0.09 eV below the conduction-band bottom. No negative state was found to be stable in the gap (but no starting structure put a second electron into the first one's distortion).", "Counting from the valence-band top, the study from r²SCAN's energies, in the same gap, has (+1/0) at 1.64 eV. That study's energy at a charge of 0 isn't plain r²SCAN's, whose self-interaction tends to spread a carrier. The trapped electron's energy is taken from its orbital, as calculated in the same structure without that carrier. Not all of that study's levels are settled.", "At a charge of +1, it has 4 As at 2.45 Å, where Al had 4 As at 2.45 Å. At a charge of 0, with one unpaired electron and 59% of the atoms' spin on one Ge and four As, it has 4 As at 2.52 Å, where Al had 4 As at 2.45 Å.", "At a charge of −1 it can rearrange, but the best such structure that was found misses being stable by 0.08 eV where it comes nearest: it has 3 As at 2.49 Å and 1 Al at 2.92 Å, where Al had 4 As at 2.45 Å (of which 1 As is now 3.62 Å away), and lies 1.4 Å off the site.", "The defect's own relaxation in HSE06 gained 0.00 eV at +1, 0.00 eV at 0 and 0.02 eV at −1."], "on DD-RSH-CAM": ["Our DFT code then relaxed the perfect cell and four of the defect's structures in DD-RSH-CAM, on the same lattice. The perfect cell's atoms moved by up to 0.01 Å, which gained 0.01 eV, and the defect's structures were given the same moves beforehand. The valence-band top and the gap of 2.01 eV are DD-RSH-CAM's by our DFT code for the crystal's own cell, whose atoms were relaxed likewise, but on a k-mesh and with its symmetry kept. That narrowed the gap by 0.01 eV. DD-RSH-CAM's share of exact exchange falls from 100% at short range to 10% at long range, which is the inverse of the crystal's electronic permittivity, and is half way between at 0.4 Å.", "At each structure's end our DFT code searched for a lower electronic state, with the net spin free. The atoms were held in that search, so it can miss a state that is lower only once they have moved. For the states that count it found none more than 0.03 eV lower.", "With r²SCAN, VASP also relaxed the states that are stable or nearly so in a larger supercell, of 96 atoms whose images lie 13.9 Å apart, and corrected them likewise. That changed their energies by −0.01 eV at +1, −0.01 eV at 0 and +0.01 eV at −1. In that cell they and the perfect crystal were last relaxed with four k-points in place of one, which by itself changed their energies by up to 0.05 eV, except that a state with a trapped or a widely spread carrier kept one, and takes that change from a state without it. DD-RSH-CAM wasn't run in that cell, and its energies at those charges are given the same changes. Any other charge takes the change of the nearest one that was repeated without a trapped carrier. Where its own electron is spread and not trapped, that state takes the change of the one without it.", "As the Fermi level rises through the gap, the defect's charge goes from +1 to 0, then −1. (+1/0) lies 1.82 eV above the valence-band top and 0.19 eV below the conduction-band bottom. (0/−1) lies 1.98 eV above the valence-band top and 0.03 eV below the conduction-band bottom.", "Counting from the valence-band top, the study from r²SCAN's energies, in HSE06's gap of 1.8 eV, has (+1/0) at 1.64 eV. That puts (+1/0) 0.20 eV below HSE06's conduction-band bottom. That study's energy at a charge of 0 isn't plain r²SCAN's, whose self-interaction tends to spread a carrier. The trapped electron's energy is taken from its orbital, as calculated in the same structure without that carrier. Not all of that study's levels are settled.", "At a charge of +1, it has 4 As at 2.46 Å, where Al had 4 As at 2.45 Å. At a charge of 0, with one unpaired electron and 57% of the atoms' spin on one Ge and four As, it has 4 As at 2.52 Å, where Al had 4 As at 2.45 Å. At a charge of −1, it has 3 As at 2.48 Å and 1 Al at 2.92 Å, where Al had 4 As at 2.45 Å (of which 1 As is now 3.60 Å away), and lies 1.4 Å off the site.", "The defect's own relaxation in DD-RSH-CAM gained 0.00 eV at +1, 0.00 eV at 0 and 0.03 eV at −1.", "At a charge of 0 the defect can capture a hole from the valence-band top, which frees 1.82 eV. The atoms then move, by 1.9 amu^½ Å in mass-weighted distance, and give 0.20 eV to phonons, so the emission peaks at 1.62 eV. Of that relaxation, 0.03 eV is the correction for the cell's size, mostly for the ions' polarisation beyond it. The motion and its forces are only those within the cell. By the forces that set off that motion, the phonons' mean energy is 28 meV, and so the Huang–Rhys factor is 7.2. That makes the band 0.18 eV wide at half its height in the cold, and 0.25 eV at 300 K. The two states' parabolas cross 3.3 eV up, which is the classical barrier to capture without light. Any error in DD-RSH-CAM's gap passes into these energies. Stiff modes rule the phonons' mean energy, so the Huang–Rhys factor is a lower bound. This hybrid's light, as it's calculated here, wasn't checked against measurement. This capture's relaxation rests on one k-point in the first supercell, and has no usable check on more. ", "No starting structure put a second electron into the first one's distortion, so a state with two may lie lower than any here, which would deepen its level or add one.", "The charge 0 is stable by only 0.08 eV, which is within this method's error, so it may not be stable at all. The level (0/−1) lies so near the conduction-band bottom that the charge −1 may not be stable."]}, "run_times": ["HSE06 single point, with a search for lower states, in our DFT code (48 atoms): 100 s on 8 vCPUs (AMD EPYC).", "HSE06 relaxation, with a search for lower states, in our DFT code, 5 runs (48 atoms): 65 to 428 s each on 8 vCPUs (AMD EPYC).", "HSE06 band edges of the host in our DFT code (4 atoms): 5 s on 16 vCPUs (AMD EPYC).", "HSE06 relaxation of the host's own cell in our DFT code (4 atoms): 9 s on 8 vCPUs (AMD EPYC).", "HSE06 band edges of the host in our DFT code (4 atoms): 15 s on 8 vCPUs (Intel Xeon).", "DD-RSH-CAM single point, with a search for lower states, in our DFT code, 2 runs (48 atoms): 127 to 183 s each on 8 vCPUs (AMD EPYC, Intel Xeon).", "DD-RSH-CAM relaxation, with a search for lower states, in our DFT code, 5 runs (48 atoms): 120 to 1,480 s each on 8 vCPUs (AMD EPYC).", "DD-RSH-CAM band edges of the host in our DFT code (4 atoms): 6 s on 16 vCPUs (AMD EPYC).", "DD-RSH-CAM relaxation of the host's own cell in our DFT code (4 atoms): 11 s on 8 vCPUs (AMD EPYC).", "DD-RSH-CAM band edges of the host in our DFT code (4 atoms): 22 s on 8 vCPUs (Intel Xeon).", "HSE06 single point of a reference in our DFT code, 2 runs (1 to 2 atoms): 11 to 16 s each on 8 vCPUs (AMD EPYC).", "r²SCAN single point, with a search for lower states, in our DFT code, 3 runs (48 atoms): 27 to 65 s each on 8 vCPUs (AMD EPYC, Intel Xeon).", "r²SCAN single point of a reference in our DFT code, 2 runs (1 to 2 atoms): 2 to 4 s each on 8 vCPUs (AMD EPYC)."]}